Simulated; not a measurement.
{"formula": "Ag4CdSi2S7", "space_group": "Cc", "property": "Seebeck coefficient against doping and temperature", "of": {"carriers": "holes"}, "method": {"name": "Boltzmann equation at a constant relaxation time, on HSE06's bands with spin–orbit coupling, as our own script fitted them to its levels and r²SCAN's", "program": "The DFT code and BoltzTraP2 26.3.1", "known_error": "In our only tests with gaps over 1 eV in r²SCAN, on three oxides and TiCoSb, whose gaps reach 2.2 eV, it fell short of all 14 measured coefficients, typically by a third. Our checks add no k-points between the lines that a note describes, so a value can occasionally be off by several times what they show, above all where many bands cross near an edge, as in a supercell."}, "notes": ["Each mass is that of one parabolic band with as many holes and the same conductivity or Seebeck coefficient.", "The values without an axis are for grains of all orientations side by side. In so low a symmetry the axes are the conductivity's principal ones, which are found anew at each doping and temperature.", "While one sign of carrier conducts, the coefficient depends on how the relaxation time changes with energy, and not on its length. The second set of values has scattering in proportion to the density of states, which in doped crystals missed measurements by more, nearly always falling short, and sometimes had the wrong sign.", "The highest power factor is sought among the dopings of 10¹⁷ to 10²¹ per cm³ that give the coefficient the carriers' own sign, and leave the Fermi level within 0.5 eV of the gap.", "Doping only moves the Fermi level in the static crystal's bands, which is crude at 10²¹ per cm³. Phonon drag and polarons are left out, and whether the crystal can be so doped or so heated isn't calculated.", "The remaining notes are on the crystal's structure and ground state.", "r²SCAN puts Cu's and Ag's filled d levels too high, so such a compound's gap is typically 0.6 to 1.1 eV too narrow, and can close."], "values": {"net_doping_per_cm3": [1e+18, 1e+19, 1e+20, 1e+21], "seebeck_coefficient_microvolt_per_K": {"300 K": [572, 374, 177, 24], "600 K": [633, 435, 238, 58], "900 K": [675, 477, 279, 94]}, "seebeck_coefficient_with_scattering_by_density_of_states_microvolt_per_K": {"300 K": [555, 357, 161, -20], "600 K": [606, 407, 208, 6], "900 K": [640, 441, 242, 41]}, "seebeck_coefficient_by_axis_microvolt_per_K": {"best conducting": {"300 K": [570, 372, 174, 8], "600 K": [625, 426, 228, 40], "900 K": [663, 465, 267, 77]}, "second": {"300 K": [574, 376, 180, null], "600 K": [639, 441, 244, null], "900 K": [681, 483, 285, 99]}, "third": {"300 K": [579, 381, 192, 88], "600 K": [687, 489, 296, 123], "900 K": [738, 540, 343, 153]}}, "conductivity_over_relaxation_time_1e18_per_ohm_m_s": {"300 K": [0.022, 0.21, 2.1, 13], "600 K": [0.017, 0.17, 1.7, 10], "900 K": [0.012, 0.12, 1.2, 8.0]}, "conductivity_over_relaxation_time_by_axis_1e18_per_ohm_m_s": {"best conducting": {"300 K": [0.038, 0.38, 3.6, 18], "600 K": [0.029, 0.29, 2.8, 15], "900 K": [0.02, 0.2, 1.9, 12]}, "second": {"300 K": [0.024, 0.24, 2.4, 16], "600 K": [0.02, 0.2, 1.9, 13], "900 K": [0.015, 0.15, 1.4, 10]}, "third": {"300 K": [0.0026, 0.025, 0.25, 3.2], "600 K": [0.0026, 0.026, 0.26, 2.9], "900 K": [0.0025, 0.025, 0.25, 2.4]}}, "fermi_level_below_the_valence_band_top_eV": {"300 K": [-0.12, -0.05, 0.02, 0.18], "600 K": [-0.28, -0.16, -0.03, 0.15], "900 K": [-0.47, -0.29, -0.11, 0.11]}, "conductivity_mass_in_electron_masses": {"300 K": [1.3, 1.3, 1.4, 2.2], "600 K": [1.6, 1.6, 1.7, 2.7], "900 K": [2.3, 2.3, 2.4, 3.5]}, "seebeck_mass_in_electron_masses": {"300 K": [1.8, 1.8, 1.7, 0.79], "600 K": [1.5, 1.5, 1.4, 0.98], "900 K": [1.4, 1.4, 1.3, 1.1]}, "highest_power_factor_over_relaxation_time_1e10_W_per_m_K2_s": {"300 K": 6.5, "600 K": 10, "900 K": 11}, "doping_at_that_power_factor_per_cm3": {"300 K": 1e+20, "600 K": 2e+20, "900 K": 3e+20}, "seebeck_coefficient_at_that_power_factor_microvolt_per_K": {"300 K": 174, "600 K": 182, "900 K": 189}, "gap_of_these_bands_eV": 2.37}, "structure": {"cell": {"a": 17.219, "b": 6.712, "c": 10.566, "beta": 93.35}, "sites": [["Ag", "4a", 0, 0.1034, 0], ["Ag", "4a", 0.0675, 0.2875, 0.3618], ["Ag", "4a", 0.219, 0.3033, 0.077], ["Ag", "4a", 0.2705, 0.1688, 0.46], ["Cd", "4a", 0.426, 0.1659, 0.1719], ["Si", "4a", 0.1362, 0.1856, 0.7157], ["Si", "4a", 0.3457, 0.3276, 0.7883], ["S", "4a", 0.0475, 0.3237, 0.8185], ["S", "4a", 0.1088, 0.1121, 0.1717], ["S", "4a", 0.1591, 0.3472, 0.5535], ["S", "4a", 0.2416, 0.1769, 0.8528], ["S", "4a", 0.3173, 0.3661, 0.2633], ["S", "4a", 0.3861, 0.1952, 0.6218], ["S", "4a", 0.4312, 0.2795, 0.9381]], "relaxed_in": "r²SCAN", "starting_structure": "a guess, made by putting other elements into another crystal's structure, and relaxing or resizing it with learned potentials"}, "ground_state": {"method": "r²SCAN", "program": "dft", "energy_above_hull_meV_per_atom": 5, "magnetic_order": "none"}, "notes_on_the_results": {"notes": ["The bands are r²SCAN's, corrected by a fit to HSE06's own levels at 34 k-points. Near the edges the fit misses a point that is left out of it by about 2 meV, on average.", "The bands have a gap of 2.37 eV, against a gap of 1.71 eV in r²SCAN with spin–orbit coupling.", "Within 0.3 eV of their top, the valence bands have maxima at the zone-boundary point k = (0.5, 0.5, 0) (one valley), at the zone-boundary point k = (1, 0, 0) (one valley, 0.23 eV lower) and at a point near k = (0, 0.5, 0.5) (2 valleys, 0.25 eV lower). Here k is in the reciprocal axes of the conventional cell. Valleys with a barrier of under 15 meV between them count as one. Where two bands cross, the interpolation can make the crossing look like a valley.", "The sums count the calculated bands' states within 1.2 eV of the band edges, with BoltzTraP2's limit on the Fermi function's argument (fd._FD_XMAX) set to 60. For the second set, our script finds the mean squared velocity at each energy in bins of 0.005 meV, on up to eight randomly shifted k-meshes.", "BoltzTraP2 interpolated the bands from 452 k-points that symmetry leaves distinct, and misses further points near the edges by about 1 meV. The crystal's lattice planes lie up to 10.5 Å apart, so each k-point near a band edge was put on a line of 12 across the zone, at right angles to those planes. As a check, the sums were repeated with lines of half as many, and with a Fourier series that is smoother from one line to the next, each time with other random shifts. That changes the given tables of Seebeck coefficients and conductivities by 5% or less, with a coefficient's size taken as at least 86 μV/K and at most 500. Any that it changes by over 5%, or doesn't give, is null, as is an axis's coefficient wherever its conductivity is. So is any mass or power factor that rests on one, or itself changes by over 10%, or whose best doping isn't settled."]}, "run_times": {"this_property": ["r²SCAN+SOC single point with band energies, 6 runs (28 atoms, 24 k-points): from 60 s (bands at 4 k-points) to 4.5 min (bands at 56 k-points) on 16 vCPUs, summing to 15 min.", "Gaussian-process model of a hybrid's correction to the bands, 3 runs: 1 to 2 s each on 4 vCPUs (AMD EPYC), summing to 4 s.", "HSE06+SOC single point with band energies, 5 runs (28 atoms, 9 k-points, bands at 6 k-points, light settings): 6.3 to 9.0 min each on 32 vCPUs (Intel Xeon), summing to 38 min.", "r²SCAN+SOC single point with band energies, 6 runs (28 atoms, 24 k-points): from 3.1 min to 12 min (both of those: bands at 51 k-points) on 16 vCPUs (Intel Xeon), summing to 36 min.", "BoltzTraP2, band interpolation and Boltzmann transport, 3 runs (28 atoms, 28 bands): from 15 s to 20 s (both of those: 452 irreducible k-points) on 4 vCPUs (AMD EPYC), summing to 53 s.", "BoltzTraP2, band interpolation and search for valleys (28 atoms, 28 bands, 150 irreducible k-points): 2 s on 4 vCPUs (AMD EPYC).", "Together these used 34 vCPU-hours."]}}